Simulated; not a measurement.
{"formula": "Na2Tl2P2S6", "space_group": "C2/m", "property": "spin–orbit splittings at the band edges", "method": {"name": "r²SCAN with spin–orbit coupling", "program": "dft", "known_error": "In our tests on 11 semiconductors with no atom heavier than tellurium, r²SCAN's split-off energies were typically 5% under the measured ones (in Carrier and Wei, arXiv:cond-mat/0403409), while its gaps are usually too narrow, and its spin splittings have had only one test against measurement (Sakano et al., arXiv:1205.3005)."}, "notes": ["The bands, and so the gap, were made self-consistent with spin–orbit coupling, with no atom moved.", "The crystal has an inversion, which with time reversal keeps every level twofold, so no band's spins are split.", "Coordinates of k are in the reciprocal axes of the conventional cell.", "The remaining notes are on the crystal's structure and ground state.", "The gap in r²SCAN+rVV10 is typically 20 to 30% too narrow, by our tests.", "With spin–orbit coupling a gap in r²SCAN+rVV10 is usually too narrow, so it needn't be nearer the real one than the gap without."], "values": {"r²SCAN_gap_without_the_coupling_eV": 2.1, "r²SCAN_gap_with_the_coupling_eV": 1.93, "valence_top_at": "near k = (0.33, 0, −0.21)", "conduction_bottom_at": "zone-boundary point k = (0, 1, 0)", "valence_spin_splitting_meV": 0, "valence_spin_splitting_coefficient_α_eV_Å": 0, "conduction_spin_splitting_meV": 0, "conduction_spin_splitting_coefficient_α_eV_Å": 0}, "structure": {"cell": {"a": 6.603, "b": 11.541, "c": 8.277, "beta": 106.66}, "sites": [["Na", "4g", 0, 0.1665, 0], ["Tl", "4h", 0, 0.317, 0.5], ["P", "4i", 0.4433, 0, 0.8576], ["S", "4i", 0.2899, 0, 0.2205], ["S", "8j", 0.2289, 0.3536, 0.2091]], "relaxed_in": "r²SCAN+rVV10", "starting_structure": "a calculated one, made by putting other elements into a structure from the Materials Project or the Crystallography Open Database and relaxing it with the learned potential PET-OMat"}, "ground_state": {"method": "r²SCAN+rVV10", "program": "dft", "energy_above_hull_meV_per_atom": 15, "magnetic_order": "none"}, "notes_on_the_results": {"notes": ["Without the coupling, neither edge is a threefold level that lies clear of the other bands, so no split-off energy is given."]}, "run_times": {"this_property": ["r²SCAN single point (12 atoms, 40 k-points): 11 s on 4 vCPUs (Intel Xeon).", "r²SCAN single point (12 atoms, 180 k-points): 7 s on 16 vCPUs (Intel Xeon).", "r²SCAN single point with band energies (12 atoms, 40 k-points, bands at 77 k-points): 5 s on 16 vCPUs (AMD EPYC).", "r²SCAN single point with band energies (12 atoms, 40 k-points, bands at 31 k-points): 15 s on 4 vCPUs (Intel Xeon).", "r²SCAN+SOC single point with band energies (12 atoms, 40 k-points, with a search for the band edges over many further k-points): 19 s on 16 vCPUs (Intel Xeon).", "Together these used 10 vCPU-minutes."]}}